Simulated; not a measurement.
{"formula": "SrCu2GeSe4", "space_group": "Ama2", "property": "point defect", "of": {"defect": "Li on Sr's site"}, "method": {"name": "r²SCAN supercell at one k-point, searched from several starting structures in PBEsol, corrected for its size, and set against HSE06's band edges", "program": "VASP 6.6.1, with our DFT code for the band edges and the permittivity, and pydefect 0.10.1 for the correction", "known_error": "Twenty-four acceptors' levels were 0.26 eV from measured ones on average, and mostly too deep; formation energies were 0.5 eV off for Schottky and Frenkel pairs, nearly all in halides, and a like calculation of neutral oxygen vacancies was 0.8 eV off."}, "notes": ["Charges from +1 to −1 were calculated, in a supercell of 48 atoms whose images lie 10.8 Å apart. There, at one mean-value k-point, away from Γ, VASP relaxed nine defect structures with PBEsol, and then, with r²SCAN, the best at each charge that the defect held. A relaxation stops, often at its first step in the second functional, once it is predicted to gain under 4 meV more in the first or 8 meV in the second, and that gain is counted. One that runs out of steps may have up to 50 meV left. The size correction (after Kumagai and Oba) uses a static permittivity of 11.5 to 12.7 by axis.", "Only the nearest neighbours are listed, so longer bonds may be left out.", "The remaining notes are on the crystal's structure and ground state.", "r²SCAN puts Cu's and Ag's filled d levels too high, so such a compound's gap is typically 0.6 to 1.1 eV too narrow, and can close."], "values": {"host_band_gap_eV": 1.7, "stable_charges": [0, -1], "transition_levels": [{"charges": "0/-1", "above_valence_band_eV": 0.09, "below_conduction_band_eV": 1.61, "kind": "shallow acceptor"}], "formation_energy_with_fermi_level_at_valence_band_top_eV": {"0": 1.3, "-1": 1.39}, "formation_energy_with_fermi_level_in_mid_gap_eV": 0.54, "growth_for_these_energies": {"favours_the_defect": "most", "chemical_potentials_from_elements_at_0_K_eV": {"Li": -2.02, "Sr": -4.2}, "in_equilibrium_with": ["the phases into which the crystal would decompose, in its place", "elemental Ge", "solid SrSe from the Materials Project", "solid Sr₂Ge₂Se₅ from the Materials Project", "solid Li₂SrGeSe₄ from Alexandria"]}}, "structure": {"cell": {"a": 10.763, "b": 10.816, "c": 6.57}, "sites": [["Sr", "4a", 0, 0, 0], ["Cu", "8c", 0.1301, 0.2189, 0.4054], ["Ge", "4b", 0.25, 0.3536, 0.903], ["Se", "4b", 0.25, 0.0522, 0.2451], ["Se", "4b", 0.25, 0.3934, 0.2587], ["Se", "8c", 0.0765, 0.2471, 0.7589]], "relaxed_in": "r²SCAN", "starting_structure": "a calculated one from the Materials Project"}, "ground_state": {"method": "r²SCAN", "program": "our DFT code", "energy_above_hull_meV_per_atom": 12, "magnetic_order": "none"}, "notes_on_the_results": {"notes": ["Aligned by the mean electrostatic potential, HSE06's valence-band top lies 0.62 eV below r²SCAN's, and its conduction-band bottom 0.15 eV above r²SCAN's, whose gap is 0.92 eV with the supercell's settings. Unless it is said below, a deep level stays put while those edges move, so its depth changes by that edge's shift.", "The level (0/−1) is shallow: no deeper state of its hole was found by a search that began in PBEsol, and a hydrogen-like model with a calculated band mass of 0.99 free-electron masses binds it by roughly 0.09 eV.", "At a charge of −1, it has 4 Se at 2.68 to 3.49 Å and 2 Cu at 2.93 to 3.11 Å, where Sr had 8 Se at 3.19 to 3.33 Å and 4 Cu at 3.40 to 3.83 Å (of which 2 Cu are now 3.99 to 4.28 Å away and 4 Se are now 3.40 to 3.99 Å away), and lies 0.8 Å off the site.", "These energies put the crystal 12 meV per atom above its competing phases of other formulas, which is within the functional's error, so it is taken as level with them, which narrows the chemical potentials' range or fixes them.", "With the Fermi level less than 0.31 eV below the conduction-band bottom its energy is below zero, so it would form until it had pushed the Fermi level back."]}, "run_times": {"this_property": ["Our DFT code, r²SCAN single point (16 atoms, 32 k-points): 11 s on 4 vCPUs (Intel Xeon 6975P-C).", "Our DFT code, HSE06 single point with band energies (16 atoms, 63 k-points, bands at 3 k-points): 6.8 min on 16 vCPUs (Intel Xeon).", "Our DFT code, r²SCAN single point with band energies (16 atoms, 63 k-points, bands at 4 k-points): 29 s on 4 vCPUs (Intel Xeon).", "Our DFT code, r²SCAN DFPT Γ-point phonons, permittivity and Born charges with their ground state (16 atoms, 75 k-points, 320-point k-mesh for the density and further k-points of its own for the field's response): 8.2 min on 16 vCPUs (AMD EPYC).", "pydefect, finite-size charge corrections, 7 runs: 2 to 4 s each on 4 vCPUs (Intel Xeon), summing to 21 s.", "Its runs, timed or not, include those on the perfect crystal, and any on an element, but not those behind its hull of competing phases."]}}